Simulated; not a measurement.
{"formula": "ScNi6Ge6", "space_group": "Immm", "property": "Bader charges", "method": {"name": "r²SCAN, with Bader's analysis of the density", "program": "our DFT code", "known_error": "In our tests on over 100 crystals, our DFT code's and VASP's mean charges of an element differed by 0.01 e in the median, and by about 0.3 e at most, in perchlorates, where our DFT code's match a calculation with all the electrons."}, "notes": ["Sites are numbered by element in the order of the structure's list, and are given only where an element's atoms differ by 0.05 e or more.", "A Bader charge is not an oxidation state: in a salt it's usually smaller, and in an alloy it also counts how the atoms share the space.", "Our own script averages the atoms' charges, and gives any maximum of the density on a bond between two like atoms of a non-metal or metalloid to those atoms.", "Electrons between the atoms, as in an electride, count as an atom's unless the density has a maximum there."], "values": {"mean_charges_e": {"Sc": 1.53, "Ni": -0.17, "Ge": -0.09}, "charges_of_unlike_sites_e": {"Ge1": -0.1, "Ge2": 0.02, "Ge3": -0.18}, "mean_basin_volumes_Å3": {"Sc": 10.7, "Ni": 11.5, "Ge": 15.4}}, "structure": {"cell": {"a": 5.083, "b": 7.737, "c": 8.745}, "sites": [["Sc", "2a", 0, 0, 0], ["Ni", "4h", 0, 0.2432, 0.5], ["Ni", "8k", 0.25, 0.25, 0.25], ["Ge", "4g", 0, 0.3415, 0], ["Ge", "4i", 0, 0, 0.331], ["Ge", "4j", 0.5, 0, 0.1628]], "relaxed_in": "r²SCAN", "starting_structure": "a calculated one from the Alexandria database"}, "ground_state": {"method": "r²SCAN", "program": "our DFT code", "energy_above_hull_meV_per_atom": 39, "magnetic_order": "none"}, "run_times": {"this_property": ["Our DFT code, r²SCAN single point with Bader charges (13 atoms, 576 k-points): 26 s on 16 vCPUs (Intel Xeon)."]}}